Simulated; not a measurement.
{"formula": "NiGeS", "space_group": "Pca2_1", "property": "band gap under pressure", "method": {"name": "r²SCAN, from cells of slightly less and more volume with the shape and atoms relaxed, at 0 K", "program": "dft", "known_error": "In our tests of r²SCAN on nine mostly stiff crystals without moments, the gap's dE/d ln V was on average 1.0 eV from the measured one and its dE/dP 7 meV per GPa, though a soft crystal's error per GPa can be many times that."}, "caution": "Some of these results are doubtful; see the notes after them.", "values": {"gap_slope_with_pressure_meV_per_GPa": -3.6, "gap_slope_with_log_volume_eV": 0.45, "least_direct_gap_slope_with_log_volume_eV": 0.41, "hydrostatic_bulk_modulus_GPa": 125}, "structure": {"cell": {"a": 5.618, "b": 5.65, "c": 5.594}, "sites": [["Ni", "4a", 0.0058, 0.2372, 0], ["Ge", "4a", 0.1181, 0.628, 0.1143], ["S", "4a", 0.12, 0.1309, 0.3779]], "relaxed_in": "r²SCAN", "starting_structure": "a calculated one, made by putting other elements into a structure from the Materials Project or the Crystallography Open Database and relaxing it with the learned potential PET-OMat"}, "ground_state": {"method": "r²SCAN", "program": "dft", "energy_above_hull_meV_per_atom": 11, "band_gap_eV": 0.19, "magnetic_order": "none"}, "notes_on_the_results": {"notes": ["With 1% less and more volume (steps of 0.01 in ln V), and the shape and atoms relaxed, the pressure changes by +1.28 and −1.22 GPa, which is a bulk modulus of 125 GPa. Each 1% of volume changes a by 0.33%, b by 0.33% and c by 0.34%.", "The r²SCAN gap changes by −5 meV when squeezed and by +4 meV when stretched, so dE/d ln V is 0.45 eV and dE/dP is −3.6 meV per GPa.", "The least direct gap changes by −4 meV when squeezed and by +4 meV when stretched, so its dE/d ln V is 0.41 eV and its dE/dP is −3.3 meV per GPa.", "A slope of under 1 eV in the volume is within the method's error, so even its sign is unsure.", "The remaining notes are on the crystal's structure and ground state.", "The crystal lies 11 meV per atom above another structure of this formula, one from our own calculations in space group Pmn2_1.", "In r²SCAN, a gap as narrow as this crystal's is often half the real one, or less."]}, "run_times": {"this_property": ["r²SCAN relaxation in a fixed cell, 6 runs (12 atoms, 240 k-points): from 12 s (1 step) to 23 s (4 steps) on 16 vCPUs (AMD EPYC), summing to 1.8 min.", "r²SCAN single point with band energies, 3 runs (12 atoms, 128 k-points, bands at 145 k-points): 16 to 19 s each on 16 vCPUs (AMD EPYC), summing to 52 s.", "Together these used 42 vCPU-minutes."]}}